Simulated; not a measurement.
{"fragment": "RuCl2(CO)2", "formula": "RuC2O2Cl2", "covered_by": "N*, 6 in the cell, or 5.9 a nm²", "face": "Ru(0001)", "about": "Part of a network of reactions for the thermal atomic layer deposition of Ru on itself. The slab was cut from the crystal at rev-vdW-DF2's lattice (a = 2.711, c = 4.276 Å), and is 6.4 Å thick, with its lowest 50% of atoms held. In rev-vdW-DF2's tests of this slab with Cl, CO and an adatom, a finer k-mesh than the energies' moved an energy of adsorption by up to 0.01 eV (0.5%), a wider cell (where the site was the same) by 0.01 eV (0.6%), and more held layers by 0.07 eV (3.3%), where the percentages are of those energies' mean size.", "method": "Plane-wave PAW DFT in our DFT code. rev-vdW-DF2 made the structures and vibrations, from starts that learned potentials proposed, and r²SCAN+rVV10, optB88-vdW and RPBE are single points on those structures. optB88-vdW is close kin to rev-vdW-DF2, so their agreement shows little. RPBE has no dispersion, so it binds large fragments too weakly, to the slab and to each other. A star marks what is adsorbed. Energies are electronic, with no zero-point energy unless they say so. PET-MAD ran with D3 dispersion. The slab is Ru64, with its lowest 32 atoms held, in a cell of 1.02 nm² by 25 Å, with a dipole correction. Its k-mesh is 2×2 shifted for structures and 3×3 shifted for energies, which are extrapolated from a Gaussian smearing of 0.2 eV. Each energy had a search for lower electronic states. rev-vdW-DF2's also tested for a magnet, and the other methods have spin only where it found one. In a bond or a structure the slab's atoms are marked (s) and the layer's (l), and z is from the slab's highest atom under the layer alone. Atoms count as bonded within 1.22 times the sum of their covalent radii plus 0.1 Å, and hollows of different stacking aren't told apart. Wavenumbers are with the slab held still, so by the reduced mass the stretch of a bond to one of its atoms is too low, by up to about half where that atom is much the lighter. The layer is held still too, so the stretch of a heavy atom's bond to one of its light atoms can be several times too low. The layer's copies are spectators, and whatever the equation names is added to them. Every structure has that same count, which stay whole on the slab but are arranged anew, and its energy is taken against the layer alone, as its own search arranged it, which needn't be the lowest way. What is added can squeeze the spectators into the rest of a small cell, which can cost more than on a wide face at this coverage. Only a metal atom that is added, bare or in a complex, may bond to spectators, and not if one of its ligands is their like. Any other bond to one counts as another species, and so as another step. Whether such a layer would form, or last at a process's temperature, isn't tested here.", "the_layer_alone_in_rev-vdW-DF2": {"copies_by_their_bonds": {"N to 3 Ru": 6}}, "known_errors": ["Against 9 binding energies of H, O and small molecules on Ru, Rh and Ir, derived from measurements, the mean absolute error was 0.33 eV (29% of the mean size) in rev-vdW-DF2, 0.49 (43%) in r²SCAN+rVV10, 0.33 (29%) in optB88-vdW and 0.29 (25%) in RPBE. In rev-vdW-DF2, all of them were too strong. RPBE's error is mostly that of NH₃ and two alkanes, which it binds too weakly or not at all. In rev-vdW-DF2, 7 differences between them of over 0.2 eV (0.61 on average) were 25% off, and 100% had the right sign. So rev-vdW-DF2 missed our pass mark (0.2 eV and 25%, with differences under 50% off and 85% right in sign). Trends between faces are barely tested. No measured case had a halogen, a precursor or a large ligand, or was on Mo or a compound.", "In all 26 whole reactions that were checked against tabulated enthalpies (of metal halides, carbonyls and RuO₄), all four methods put the way from the gaseous precursor to the film too far uphill, by a mean 1.6 to 1.9 eV a molecule (47% to 57% of the mean size). Their spread doesn't show this error, and how it's shared among the steps is unknown.", "That check is of clean faces. Among spectators only two values were checked, water's binding among O on Ru and CO's barrier to burning among O on Rh (with 0.44 of a layer, against the measured 0.5), and the mean absolute error was 0.18 eV (20% of the mean size) in rev-vdW-DF2, 0.33 (37%) in r²SCAN+rVV10, 0.18 (21%) in optB88-vdW and 0.27 (30%) in RPBE. These are too few for a pass.", "A lower arrangement may exist. A fragment that is no step's reactant has seldom had such a start.", "Of 161 random states and tops on covered faces, a search twice as long from another seed found one lower by over 0.1 eV for 29 (18%), by 1.12 eV at most, and only a higher one for 25. It found one for 1 of the 2 that had none.", "In 14 random cases with no spin in the narrower cells, VASP's r²SCAN+rVV10 gave the saddles' heights over their two ends within 0.008 eV of this program's on average (1.0% of their mean size), and 0.04 eV at worst."], "search": "The learned potential PET-MAD relaxed 56 starts, and then 32 changes to the lowest. Some were set aside, as it broke up (1 start). Another learned potential relaxed the lowest again. DFT relaxed 3 of the proposed structures.", "reaction": "Ru(solid) + 2 CH4(g) + 2 H2O(g) + 2 HCl(g) → RuCl2(CO)2* + 7 H2(g)", "its_energy_eV": {"covered": {"rev-vdW-DF2": 1.48, "r²SCAN+rVV10": 1.62, "optB88-vdW": 1.09, "RPBE": 3.05, "range": "1.96 eV, 108% of their mean size (0.53 eV without RPBE)", "signs": "agree"}, "clean": {"rev-vdW-DF2": -0.18, "r²SCAN+rVV10": -0.19, "optB88-vdW": -0.42, "RPBE": 1.68}}, "rise_from_the_clean_face_eV": {"rev-vdW-DF2": 1.66, "r²SCAN+rVV10": 1.82, "optB88-vdW": 1.52, "RPBE": 1.37, "range": "0.45 eV, 28% of their mean size (0.30 eV without RPBE)", "signs": "agree"}, "in_rev-vdW-DF2": {"bonded": "Ru to 1 Ru; Cl to 1 Ru (×2); Ru to a spectator's N", "bonded_on_the_clean_face": "Ru to 3 Ru; C to 1 Ru (×2); Cl to 2 Ru (×2)", "bonds_to_the_slab_Å": {"Ru1–Ru(s)": [2.74], "Cl6–Ru(s)": [2.42], "Cl7–Ru(s)": [2.43]}, "own_bonds_Å": {"Ru1–C2": 1.87, "C2–O3": 1.15, "Ru1–C4": 1.9, "C4–O5": 1.15, "Ru1–Cl6": 2.43, "Ru1–Cl7": 2.43}, "bader_charge_e": -0.12, "bader_charges_e": {"Ru1": 0.94, "C2": 0.98, "O3": -1.08, "C4": 0.96, "O5": -1.09, "Cl6": -0.41, "Cl7": -0.42}, "work_function_eV": {"the_layer_alone": 5.84, "with_it": 5.91}, "wavenumbers_cm-1": "42 46 56 73 88 92 108 129 180 223 236 254 270 412 451 469 472 526 561 1986 2037", "to_the_nearest_spectators_Å": ["Ru1–N(l) 2.03", "C4–N(l) 3.04", "Cl6–N(l) 3.54"], "structure_Å": "Ru1 0.00 0.00 2.57; C2 0.03 -0.97 4.17; O3 0.04 -1.61 5.13; C4 -0.06 1.64 3.53; O5 -0.10 2.63 4.12; Cl6 -2.41 -0.01 2.32; Cl7 2.42 0.12 2.32; Ru(s) 0.02 0.08 -0.18; Ru(s) -2.66 0.08 -0.09; Ru(s) 2.69 0.12 -0.09; N(l) 0.08 -1.42 1.12; N(l) 0.16 3.30 0.99; N(l) -2.67 3.28 1.03"}, "run_times": ["a search for a fragment's layers with the learned potential PET-MAD (84 atoms): 798 s on 16 vCPUs (AMD EPYC).", "anneals by molecular dynamics, and relaxations with a learned potential, and not DFT (70 atoms): 89 s on one shared H100.", "relaxations with a learned potential, and not DFT, 2 runs (70 to 77 atoms): 1 s each on one shared H100.", "rev-vdW-DF2 relaxation of a slab in our DFT code, 7 runs (70 to 77 atoms): 25 to 698 s each on 16 vCPUs (AMD EPYC, Intel Xeon).", "rev-vdW-DF2 single point on a slab in our DFT code, with a search for lower electronic states, 4 runs (70 to 77 atoms): 47 to 618 s each on 16 vCPUs (AMD EPYC, Intel Xeon).", "a search for a fragment's poses with the learned potential PET-MAD (71 atoms): 503 s on 16 vCPUs (AMD EPYC).", "a search for a fragment's poses among spectators with the learned potential PET-MAD (77 atoms): 211 s on 16 vCPUs (AMD EPYC).", "r²SCAN+rVV10 single point on a slab in our DFT code, with a search for lower electronic states, 2 runs (70 to 77 atoms): 133 to 171 s each on 16 vCPUs (AMD EPYC).", "optB88-vdW single point on a slab in our DFT code, with a search for lower electronic states, 2 runs (70 to 77 atoms): 63 to 126 s each on 16 vCPUs (AMD EPYC, Intel Xeon).", "RPBE single point on a slab in our DFT code, with a search for lower electronic states, 2 runs (70 to 77 atoms): 66 to 77 s each on 16 vCPUs (Intel Xeon).", "rev-vdW-DF2 force constants of an adsorbate by finite differences in our DFT code, 2 runs (77 atoms): 352 to 1,228 s each on 16 vCPUs (AMD EPYC, Intel Xeon)."]}